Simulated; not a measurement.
{"title": "On fluorinated wurtzite ZnO(10-10), with 11.9 F per nm², one Zn atom takes 2 C₂H₅ in exchange for the surface's halide", "sort": "ligand exchange", "process": "A model of a step in thermal atomic layer etching. Materials and reagents are varied systematically, so this pair needn't be a known or workable etch.", "surface": "fluorinated wurtzite ZnO(10-10), with 11.9 F per nm². The reacting atom is one of the top Zn atoms, chosen for its bonds to F. It starts with 4 F and 1 O as neighbours, of which no F is terminal.", "notation": "Each energy is that of its equation's right side less the left, so it's negative where energy is released. What isn't in square brackets is a gas.", "series": [{"series": "On fluorides and fluorinated surfaces, a metal atom takes 2 C₂H₅ in exchange for the surface's halide", "what_changes": "the surface", "here": "fluorinated wurtzite ZnO(10-10), with 11.9 F per nm²"}, {"series": "On fluorinated wurtzite ZnO(10-10), with 11.9 F per nm², one Zn atom takes 2 of an anionic ligand in exchange for the surface's halide", "what_changes": "the ligand", "here": "C₂H₅"}, {"series": "On fluorinated wurtzite ZnO(10-10), with 11.9 F per nm², one Zn atom takes one C₂H₅ after another", "what_changes": "their number", "here": 2}, {"series": "On fluorides and fluorinated surfaces, a metal atom takes as many C₂H₅ as its valence", "what_changes": "the surface", "here": "fluorinated wurtzite ZnO(10-10), with 11.9 F per nm²"}], "method": {"slab": "The slab was cut from the bulk crystal, with 4 bilayers, of which the lowest 2 are held. Some of the top layer's O were each exchanged for two F, at places that were sought with the learned potential PET-MAD and ranked in r²SCAN+rVV10. That layer is an oxyfluoride, with about a quarter of the F below the surface. Its back has the same ending, which is held too. For this record DFT relaxed all but the 72 held atoms of the slab's 144 (Zn₆₄O₄₈F₃₂), in a periodic cell of 12.23 by 12.23 Å at 116° (1.34 nm²) that is 32.5 Å high.", "dft": "Plane-wave PAW DFT in our DFT code, with a cutoff of 570 eV (around which the plane waves fade out), the Γ point alone, Gaussian smearing of 0.02 eV and a dipole correction. Each gas is one molecule in a box, at the same cutoff. Structures were converged on r²SCAN+rVV10's own forces, to 0.03 eV/Å unless a doubt says otherwise, by our optimiser, in which a learned potential only chooses the next point. Each energy is then a single point with a search for lower electronic states, magnetic ones included. The values in HSE06-D3(BJ), rev-vdW-DF2, RPBE and ωB97M-V are such single points on r²SCAN+rVV10's structures, and not those methods' own minima or saddles. RPBE has no dispersion term, so can put a state that dispersion binds, as it does a large adsorbed molecule, far too high.", "search": "Each changed surface was searched with the potential PET-MAD-S 1.6, learned from r²SCAN without spin, with D3(BJ) added, in 144 to 624 relaxations from random starts, short hot dynamics, ligands placed anew and hops of anions. Only forms in which every ligand is whole and bonded to the reacting atom, and no other metal atom has moved by over 1.6 Å, were counted. Those counts include a deeper search, from new starts and with more moves of anions, for the surface with 2 C₂H₅ on its Zn atom and 2 F fewer and the surface without its Zn atom and 2 F. For the surface with 1 C₂H₅ on its Zn atom and 1 F fewer, DFT also relaxed a form that was found from another start. For the surface with 2 C₂H₅ on its Zn atom and 2 F fewer, DFT also relaxed a form that was found from another start. The vacancy was also searched without the limit on moves, which gained 0.1 eV at most. More starts were then made from these states' forms and their relatives' (with other ligands, or more or fewer, on this slab or a like one), and most were first relaxed and ranked with a second learned potential. Such a start led DFT to the given form of [the surface with 2 C₂H₅ on its Zn atom and 2 F fewer]. This record's counts and times leave out that ranking, and the starts that weren't kept. Molecules' shapes and spins were searched with the learned potential OrbMol-v2. DFT relaxed the lowest one or few of each, and its own lowest is given. A lower form may exist."}, "known_errors": ["This sort missed our check against the temperatures at which chlorosilanes and TiCl₄ begin to etch fluoride powders, which tests only an order. Over 17 cases, the energy of an atom's whole removal from one flat face in r²SCAN+rVV10 put 28 of 38 like pairs (74%) in the measured order, where the mark was 75% and chance gives 50%. Those cases rest on seven slabs, and no other ligand or sort of surface was tested.", "A search with twice the effort and another seed led DFT to a form of one of the changed surfaces over 0.1 eV lower in 11 of 46 repeated cases (by up to 1.33 eV). Those repeats were made without any deeper search. On halides, slabs with 1.5 to 2.1 times the atoms changed 12 cases' energies by 0.076 eV on average (2.1% of their mean size), and by at most 0.22. VASP, on the same structures and where it found the same total moments, changed 26 cases' energies by 0.035 eV on average (1.3% of their mean size), and by at most 0.18. A finer k-mesh changed 24 cases' energies by 0.007 eV on average (0.2% of their mean size), and by at most 0.08.", "With two or more ligands on the atom, one search alone can miss a far lower form. ", "Molecules and crystals passed our check of the changes between like cases, against measured or tabulated enthalpies, which include the vibrations that these energies lack. r²SCAN+rVV10's mean errors, with their shares of the enthalpies' mean size, were 0.17 eV (5%) for 19 sublimations of halides, 0.10 eV (9%) for 13 gaseous dimers and adducts, 0.31 eV (33%) for 9 gas reactions that each exchange two to four F for Cl (half of it from InF₃ alone) and 0.33 eV (35%) for 4 reactions that form gaseous acetylacetonates. In the first two groups its values mostly lie above the enthalpies. On r²SCAN+rVV10's structures the four shares were 4, 8, 50 and 52% in HSE06-D3(BJ); 11, 10, 39 and 46% in rev-vdW-DF2; 43, 42, 41 and 53% in RPBE; 4, 5, 35 and 24% in ωB97M-V.", "Energies are electronic ones, extrapolated to no smearing, with no zero-point, thermal or entropy terms and no spin–orbit coupling. They hold for this slab and coverage, and the slab's size wasn't varied for this case.", "These are differences between minima. No barrier was calculated, nor any decomposition of the ligands, and each gas is the one written molecule, though some would condense or form larger ones."], "values": [{"quantity": "energy to take up the last ligand from its acid", "definition": "[the surface with 1 C₂H₅ on its Zn atom and 1 F fewer] + C₂H₆ → [the surface with 2 C₂H₅ on its Zn atom and 2 F fewer] + HF", "eV": {"r²SCAN+rVV10": 1.73, "HSE06-D3(BJ)": 1.52, "rev-vdW-DF2": 1.66, "RPBE": 1.9}, "agreement": "The 3 methods with dispersion agree on the sign, and span 0.21 eV, or 12% of r²SCAN+rVV10's value. RPBE, without dispersion, has the same sign as r²SCAN+rVV10."}, {"quantity": "energy for the atom to leave with its ligands", "definition": "[the surface with 2 C₂H₅ on its Zn atom and 2 F fewer] → [the surface without its Zn atom and 2 F] + Zn(C₂H₅)₂", "eV": {"r²SCAN+rVV10": 1.74, "HSE06-D3(BJ)": 1.64, "rev-vdW-DF2": 1.29, "RPBE": 0.25, "ωB97M-V": 1.6}, "agreement": "The 4 methods with dispersion agree on the sign, and span 0.45 eV, or 26% of r²SCAN+rVV10's value. RPBE, without dispersion, has the same sign as r²SCAN+rVV10."}, {"quantity": "energy for the atom to leave as its plain halide", "definition": "[the starting surface] → [the surface without its Zn atom and 2 F] + ZnF₂", "eV": {"r²SCAN+rVV10": 2.76, "HSE06-D3(BJ)": 2.6, "rev-vdW-DF2": 2.21, "RPBE": 1.41, "ωB97M-V": 2.68}, "agreement": "The 4 methods with dispersion agree on the sign, and span 0.55 eV, or 20% of r²SCAN+rVV10's value. RPBE, without dispersion, has the same sign as r²SCAN+rVV10."}, {"quantity": "energy of the whole removal from this site", "definition": "[the starting surface] + 2 C₂H₆ → [the surface without its Zn atom and 2 F] + Zn(C₂H₅)₂ + 2 HF", "eV": {"r²SCAN+rVV10": 4.79, "HSE06-D3(BJ)": 4.46, "rev-vdW-DF2": 4.11, "RPBE": 3.36, "ωB97M-V": 4.64}, "agreement": "The 4 methods with dispersion agree on the sign, and span 0.68 eV, or 14% of r²SCAN+rVV10's value. RPBE, without dispersion, has the same sign as r²SCAN+rVV10."}, {"quantity": "energy to take up the last ligand from another reagent", "definition": "[the surface with 1 C₂H₅ on its Zn atom and 1 F fewer] + Zn(C₂H₅)₂ → [the surface with 2 C₂H₅ on its Zn atom and 2 F fewer] + ZnF(C₂H₅)", "eV": {"r²SCAN+rVV10": 0.41, "HSE06-D3(BJ)": 0.3, "rev-vdW-DF2": 0.39, "RPBE": 0.62}, "agreement": "The 3 methods with dispersion agree on the sign, and span 0.11 eV, or 27% of r²SCAN+rVV10's value. RPBE, without dispersion, has the same sign as r²SCAN+rVV10."}, {"quantity": "energy of the whole removal from this site by that reagent", "definition": "[the starting surface] + Zn(C₂H₅)₂ → [the surface without its Zn atom and 2 F] + 2 ZnF(C₂H₅)", "eV": {"r²SCAN+rVV10": 2.16, "HSE06-D3(BJ)": 2.03, "rev-vdW-DF2": 1.58, "RPBE": 0.8, "ωB97M-V": 2.12}, "agreement": "The 4 methods with dispersion agree on the sign, and span 0.58 eV, or 27% of r²SCAN+rVV10's value. RPBE, without dispersion, has the same sign as r²SCAN+rVV10."}], "notes": ["With 1 C₂H₅, 1 of the surface's own O has changed site. That state's energy includes this, on which the methods can differ much.", "With 1 C₂H₅, the Zn atom has moved 4.5 Å from its site, and is already partly removed.", "In the search for the surface with 2 C₂H₅ on its Zn atom and 2 F fewer, the learned potential met a form 0.45 eV below the given one, in which a ligand was no longer bonded to the reacting atom, and which DFT didn't calculate. That form was passed over, so the state may be metastable.", "With 2 C₂H₅, 1 of the surface's own O has changed site. That state's energy includes this, on which the methods can differ much.", "With 2 C₂H₅, the Zn atom has moved 4.3 Å from its site, and is already partly removed.", "Around the vacancy, 1 of the surface's own O has changed site. That state's energy includes this, on which the methods can differ much."], "states": {"about": "All of these are r²SCAN+rVV10's, unless a key names another method. An atom's number is its place in the cell, and a bonded neighbour is any atom within about 1.3 times the sum of the covalent radii. A slab's gap and edges are those of the whole thin slab at its k-points, surface states and underside included, so they aren't the material's own. Where a molecule has no bound empty level, its LUMO is a state of its box. The dipole is the whole cell's, and is positive where its positive end is on top. Numbers differ from state to state. Positions are those of the reacting atom, its ligands and their bonded neighbours, or of the atoms around a vacancy, with the vacuum along +z.", "each": [{"state": "the starting surface", "formula": "Zn₆₄O₄₈F₃₂", "bonded_neighbours_Å": {"Zn131": "F139 1.92, F144 1.94, F122 2.08, F107 2.23, O117 2.01"}, "bonds_that_tie_it_to_the_surface_Å": {"Zn131": [1.92, 1.94, 2.01, 2.08, 2.23]}, "bader_charges_e": {"Zn131": 1.46}, "gap_eV": {"r²SCAN+rVV10": 1.79, "HSE06-D3(BJ)": 3.08}, "band_edges_from_the_vacuum_eV": {"r²SCAN+rVV10": {"highest_filled": -7.93, "lowest_empty": -6.14}, "HSE06-D3(BJ)": {"highest_filled": -8.88, "lowest_empty": -5.8}}, "dipole_e_Å": -0.04, "positions_Å": "F107 -1.09 4.79 15.83; O117 0.61 7.13 16.27; F122 1.87 4.48 16.88; Zn131 0.19 5.58 17.47; F139 -0.90 4.21 18.26; F144 0.99 6.71 18.82"}, {"state": "the surface with 1 C₂H₅ on its Zn atom and 1 F fewer", "formula": "Zn₆₄C₂H₅O₄₈F₃₁", "other_starts_relaxed_by_dft_lie_higher_by_eV": [0.17, 0.28, 0.28, 0.3, 0.31], "bonded_neighbours_Å": {"Zn131": "C144 1.94, F139 1.98, F140 2.27, O127 2.07"}, "bonds_that_tie_it_to_the_surface_Å": {"Zn131": [1.98, 2.07, 2.27]}, "ligands'_bonds_to_metal_atoms_Å": ["C₂H₅: C144–Zn131 1.94"], "rise_from_its_starting_place_Å": 1.63, "bader_charges_e": {"Zn131": 1.06, "C144": -0.27, "sum over the ligands": -0.25}, "gap_eV": {"r²SCAN+rVV10": 0.73, "HSE06-D3(BJ)": 1.38}, "dipole_e_Å": 0.17}, {"state": "the surface with 2 C₂H₅ on its Zn atom and 2 F fewer", "formula": "Zn₆₄C₄H₁₀O₄₈F₃₀", "other_starts_relaxed_by_dft_lie_higher_by_eV": [0.06, 0.21, 0.33, 0.33, 0.61, 0.84], "bonded_neighbours_Å": {"Zn130": "F137 1.98, C150 2.07, C143 2.14, O125 2.11"}, "bonds_that_tie_it_to_the_surface_Å": {"Zn130": [1.98, 2.11]}, "ligands'_bonds_to_metal_atoms_Å": ["C₂H₅: C143–Zn130 2.14, C143–Zn132 2.10", "C₂H₅: C150–Zn130 2.07, C150–Zn133 2.21"], "rise_from_its_starting_place_Å": 1.5, "bader_charges_e": {"Zn130": 1.09, "C143": -0.43, "C150": -0.43, "sum over the ligands": -0.7}, "gap_eV": {"r²SCAN+rVV10": 1.73, "HSE06-D3(BJ)": 2.75}, "band_edges_from_the_vacuum_eV": {"r²SCAN+rVV10": {"highest_filled": -6.75, "lowest_empty": -5.02}, "HSE06-D3(BJ)": {"highest_filled": -7.45, "lowest_empty": -4.7}}, "dipole_e_Å": 0.78, "positions_Å": "O125 -0.55 9.97 17.22; Zn130 0.57 9.60 18.97; Zn132 2.06 8.33 17.35; Zn133 -1.65 10.76 18.66; F137 2.33 10.48 18.78; C143 1.13 7.54 19.06; C144 2.16 7.34 20.17; H145 0.10 7.52 19.46; H146 1.09 6.64 18.41; H147 3.16 7.21 19.76; H148 2.20 8.20 20.84; H149 1.93 6.46 20.78; C150 -0.42 10.60 20.49; C151 0.34 11.88 20.87; H152 -0.14 9.77 21.16; H153 -1.48 10.70 20.77; H154 0.00 12.73 20.28; H155 1.41 11.78 20.69; H156 0.19 12.13 21.92"}, {"state": "C₂H₆", "formula": "C₂H₆", "bonded_neighbours_Å": {"H1": "C2 1.09"}, "bader_charges_e": {"H1": -0.02, "C2": 0.06}}, {"state": "HF", "formula": "HF", "bonded_neighbours_Å": {"H1": "F2 0.92"}, "bader_charges_e": {"H1": 0.72, "F2": -0.72}}, {"state": "the surface without its Zn atom and 2 F", "formula": "Zn₆₃O₄₈F₃₀", "other_starts_relaxed_by_dft_lie_higher_by_eV": [0.12, 0.54, 0.57], "bonded_neighbours_Å": {"F141": "Zn113 2.04, Zn101 2.05, Zn132 2.16", "F122": "Zn110 1.92, Zn115 1.98", "Zn113": "O126 1.84, O97 1.94, F124 1.99, F141 2.04", "Zn112": "O127 1.84, O95 1.94, F124 1.99, F106 2.04", "Zn101": "O99 1.93, O79 1.94, O76 1.96, F141 2.05", "Zn135": "O128 1.86, O120 1.96, F139 1.93, F106 2.23", "Zn91": "O78 1.94, O96 1.94, O76 1.95, F106 2.04", "O117": "Zn90 1.93, Zn109 1.94, Zn132 1.97, Zn130 2.05"}, "gap_eV": {"r²SCAN+rVV10": 1.8, "HSE06-D3(BJ)": 3.09}, "dipole_e_Å": 0.03, "positions_Å": "Zn91 -0.54 4.08 14.19; Zn101 1.22 6.85 14.25; Zn112 -2.98 5.39 16.13; Zn113 -1.09 8.41 16.19; O117 2.30 10.07 16.04; F122 2.46 4.15 17.10; Zn135 -1.55 2.36 17.23; F141 0.70 7.43 16.14"}, {"state": "Zn(C₂H₅)₂", "formula": "ZnC₄H₁₀", "bonded_neighbours_Å": {"Zn1": "C2 1.93, C9 1.93"}, "bader_charges_e": {"Zn1": 0.78, "C2": -0.31, "C9": -0.31}, "homo_lumo_gap_eV": {"r²SCAN+rVV10": 5.2, "HSE06-D3(BJ)": 5.58}, "positions_Å": "Zn1 8.42 9.21 7.42; C2 6.84 8.10 7.29; C3 7.07 6.62 7.60; H4 6.43 8.21 6.28; H5 6.08 8.51 7.96; H6 7.45 6.47 8.62; H7 7.80 6.17 6.93; H8 6.15 6.03 7.51; C9 10.00 10.31 7.57; C10 10.00 11.26 8.78; H11 10.11 10.88 6.64; H12 10.87 9.65 7.61; H13 9.93 10.71 9.72; H14 9.16 11.95 8.75; H15 10.92 11.86 8.82"}, {"state": "ZnF₂", "formula": "ZnF₂", "bonded_neighbours_Å": {"Zn1": "F3 1.71, F2 1.71"}, "bader_charges_e": {"Zn1": 1.36, "F3": -0.68}}, {"state": "ZnF(C₂H₅)", "formula": "ZnC₂H₅F", "bonded_neighbours_Å": {"Zn1": "F2 1.74, C3 1.90"}, "bader_charges_e": {"Zn1": 0.99, "F2": -0.72, "C3": -0.27}}]}, "run_times": ["r²SCAN+rVV10 relaxation in our DFT code, with the learned potential PET-MAD choosing the steps, 23 runs (141 to 156 atoms): 41 to 598 s each on 16 vCPUs (AMD EPYC, AMD EPYC 9755, Intel Xeon, Intel Xeon 6975P-C).", "r²SCAN+rVV10 single point in our DFT code, with a search for lower electronic states, 23 runs (141 to 156 atoms): 67 to 231 s each on 16 vCPUs (AMD EPYC, AMD EPYC 9755, Intel Xeon, Intel Xeon 6975P-C).", "search for low forms with the learned potential PET-MAD and D3(BJ), 8 runs (141 to 156 atoms): 967 to 4,819 s each on 16 vCPUs (AMD EPYC, Intel Xeon).", "search for low forms with the learned potential PET-MAD and D3(BJ) (144 atoms): 1,918 s on 32 vCPUs (AMD EPYC).", "rev-vdW-DF2 single point in our DFT code, with a search for lower electronic states, 5 runs (141 to 156 atoms): 48 to 155 s each on 16 vCPUs (AMD EPYC, AMD EPYC 9755, Intel Xeon 6975P-C).", "RPBE single point in our DFT code, with a search for lower electronic states, 5 runs (141 to 156 atoms): 33 to 129 s each on 16 vCPUs (AMD EPYC, AMD EPYC 9755, AMD EPYC 9R45).", "HSE06-D3(BJ) single point in our DFT code, with a search for lower electronic states (144 atoms): 15 s on one H200.", "ωB97M-V single point in our DFT code, with a search for lower electronic states (144 atoms): 29 s on one H200.", "HSE06-D3(BJ) single point in our DFT code, with a search for lower electronic states, 2 runs (150 to 156 atoms): 19 to 29 s each on one H100.", "ωB97M-V single point in our DFT code, with a search for lower electronic states (156 atoms): 40 s on one H100.", "search for a molecule's low forms with the learned potential OrbMol-v2, 5 runs (2 to 15 atoms): 10 to 43 s each on 8 vCPUs (AMD EPYC, Intel Xeon).", "r²SCAN+rVV10 relaxation of a molecule in our DFT code, with the learned potential OrbMol-v2 choosing the steps, 5 runs (2 to 15 atoms): 12 to 21 s each on 16 vCPUs (AMD EPYC).", "r²SCAN+rVV10 single point of a molecule in our DFT code, with a search for lower electronic states, 5 runs (2 to 15 atoms): 30 to 51 s each on 8 vCPUs (AMD EPYC).", "rev-vdW-DF2 single point of a molecule in our DFT code, with a search for lower electronic states, 5 runs (2 to 15 atoms): 16 to 36 s each on 8 vCPUs (AMD EPYC).", "RPBE single point of a molecule in our DFT code, with a search for lower electronic states, 5 runs (2 to 15 atoms): 9 to 18 s each on 8 vCPUs (AMD EPYC).", "HSE06-D3(BJ) single point of a molecule in our DFT code, with a search for lower electronic states, 3 runs (2 to 8 atoms): 19 to 24 s each on 8 vCPUs (AMD EPYC).", "ωB97M-V single point of a molecule in our DFT code, with a search for lower electronic states, 3 runs (2 to 8 atoms): 60 to 66 s each on 8 vCPUs (AMD EPYC).", "HSE06-D3(BJ) single point in our DFT code, with a search for lower electronic states, 2 runs (141 atoms): 345 to 509 s each on 16 vCPUs (AMD EPYC, Intel Xeon).", "ωB97M-V single point in our DFT code, with a search for lower electronic states, 2 runs (141 atoms): 937 to 1,202 s each on 16 vCPUs (AMD EPYC).", "HSE06-D3(BJ) single point of a molecule in our DFT code, with a search for lower electronic states, 2 runs (9 to 15 atoms): 10 to 13 s each on one H200.", "ωB97M-V single point of a molecule in our DFT code, with a search for lower electronic states, 2 runs (9 to 15 atoms): 15 to 20 s each on one H200."]}